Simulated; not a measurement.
{"material": "amorphous Zr₀.₇Mg₀.₃O₁.₇ on GaN", "family": "amorphous insulators on GaN and silicon carbide", "design": {"channel": "GaN", "host": "Zr", "guest": "Mg", "share": 0.3, "nitrogen": 0}, "what": "one periodic stack of amorphous Zr₀.₇Mg₀.₃O₁.₇ and GaN(0001), with two interfaces", "formula": "Ga120Mg12Zr28H18N120O77", "method": "Quenched from the melt with the learned potential PET-MAD, and partly relaxed in r²SCAN with the channel's inner planes held. The barriers use this stack's line-up, HSE06 edges for the channel, and dielectric-dependent PBE0 edges for the vibrating glass. The channel is two mirrored halves, whose backs are capped with hydrogen and face each other across a gap.", "check_against_measurements": {"summary": "Barriers for holes were compared with 18 photoemission values from three groups, mostly of simple oxides on GaN. A change of insulator within one group's values was 0.63 eV off, against 1.03 eV for predicting no change, but among the metal oxides alone it was hardly better than predicting no change. Barriers for electrons failed the same check (1.6 eV off, no better than no change), and oxynitrides, the interface's own dipole and the other properties are unchecked.", "properties": {"barrier for holes": {"bar": "missed, with an error in a change of 0.63 eV, where 0.5 was allowed and predicting no change gives 1.03", "least_change_taken_as_resolved": "0.65 eV"}}, "failed": {"barrier for electrons": "an error in a change of 1.63 eV, against a bar of 0.50 and 1.60 for predicting no change"}}, "caveats": ["The hybrid's gaps of these glasses can miss those of real films by about 2 eV either way. Silica's is 9.9 eV against a measured 8.9 (Afanas'ev and Stesmans, 2000), and MgO's barriers on GaN are 2.3 eV for holes and 0.1 for electrons, against a measured 1.2 and 2.8 (Supardan and colleagues, 2019)."], "caution": "Some of these results are doubtful; see the notes after them.", "against_photoemission": "This very pair wasn't compared. In the check's ZrO₂ on GaN, the insulator's conduction edge over the channel's valence edge is 0.32 eV below one group's measured value, and the barrier for holes is 0.75 eV above one group's measured value. This design may miss by another amount.", "quench_ps": 13.8, "barriers_ev": {"electrons": 1.316, "holes": 1.246}, "r2scan_gap_at_one_k_point_ev": 2.411, "largest_force_left_ev_angstrom": 0.081, "structure_from_learned_potential": {"lattice_angstrom": [[9.567, 5.524, 0.0], [-9.567, 5.524, 0.0], [0.0, 0.0, 44.403]], "sites_fractional": [["Ga", 0.0042, 0.4995, 0.6322], ["Ga", 0.1648, 0.8308, 0.6311], ["Ga", 0.9961, 0.9953, 0.6319], ["Ga", 0.1696, 0.3275, 0.6328], ["Ga", 0.3362, 0.665, 0.6312], ["Ga", 0.3341, 0.1634, 0.6325], ["Ga", 0.504, 0.5007, 0.6317], ["Ga", 0.6667, 0.8348, 0.6293], ["Ga", 0.4998, 0.9983, 0.632], ["Ga", 0.6666, 0.3317, 0.6325], ["Ga", 0.832, 0.6604, 0.6327], ["Ga", 0.8385, 0.1708, 0.6323], ["N", 0.1693, 0.6655, 0.6172], ["N", 0.3326, 0.9979, 0.6173], ["N", 0.1662, 0.1611, 0.6178], ["N", 0.3341, 0.4964, 0.6183], ["N", 0.4994, 0.8331, 0.6164], ["N", 0.4987, 0.3316, 0.6177], ["N", 0.6697, 0.6678, 0.6171], ["N", 0.8344, 0.0022, 0.6172], ["N", 0.6683, 0.1651, 0.6185], ["N", 0.8352, 0.4952, 0.6175], ["N", 0.9971, 0.8296, 0.6179], ["N", 0.0061, 0.3339, 0.6178], ["Ga", 0.1669, 0.6663, 0.5734], ["Ga", 0.3333, 0.9999, 0.5735], ["Ga", 0.1668, 0.166, 0.5737], ["Ga", 0.3333, 0.4992, 0.5737], ["Ga", 0.4996, 0.8336, 0.5729], ["Ga", 0.4997, 0.3329, 0.5736], ["Ga", 0.6674, 0.6666, 0.5732], ["Ga", 0.8339, 0.0009, 0.5732], ["Ga", 0.667, 0.1665, 0.5739], ["Ga", 0.8336, 0.4992, 0.5737], ["Ga", 0.9993, 0.8327, 0.5737], ["Ga", 0.001, 0.3336, 0.5737], ["N", 0.0, 0.5, 0.559], ["N", 0.1667, 0.8333, 0.559], ["N", 0.0, 0.0, 0.559], ["N", 0.1667, 0.3333, 0.559], ["N", 0.3333, 0.6667, 0.559], ["N", 0.3333, 0.1667, 0.559], ["N", 0.5, 0.5, 0.559], ["N", 0.6667, 0.8333, 0.559], ["N", 0.5, 0.0, 0.559], ["N", 0.6667, 0.3333, 0.559], ["N", 0.8333, 0.6667, 0.559], ["N", 0.8333, 0.1667, 0.559], ["Ga", 0.0, 0.5, 0.5149], ["Ga", 0.1667, 0.8333, 0.5149], ["Ga", 0.0, 0.0, 0.5149], ["Ga", 0.1667, 0.3333, 0.5149], ["Ga", 0.3333, 0.6667, 0.5149], ["Ga", 0.3333, 0.1667, 0.5149], ["Ga", 0.5, 0.5, 0.5149], ["Ga", 0.6667, 0.8333, 0.5149], ["Ga", 0.5, 0.0, 0.5149], ["Ga", 0.6667, 0.3333, 0.5149], ["Ga", 0.8333, 0.6667, 0.5149], ["Ga", 0.8333, 0.1667, 0.5149], ["N", 0.1667, 0.6667, 0.5005], ["N", 0.3333, 1.0, 0.5005], ["N", 0.1667, 0.1667, 0.5005], ["N", 0.3333, 0.5, 0.5005], ["N", 0.5, 0.8333, 0.5005], ["N", 0.5, 0.3333, 0.5005], ["N", 0.6667, 0.6667, 0.5005], ["N", 0.8333, 1.0, 0.5005], ["N", 0.6667, 0.1667, 0.5005], ["N", 0.8333, 0.5, 0.5005], ["N", 0.0, 0.8333, 0.5005], ["N", 1.0, 0.3333, 0.5005], ["Ga", 0.1667, 0.6667, 0.4564], ["Ga", 0.3333, 1.0, 0.4564], ["Ga", 0.1667, 0.1667, 0.4564], ["Ga", 0.3333, 0.5, 0.4564], ["Ga", 0.5, 0.8333, 0.4564], ["Ga", 0.5, 0.3333, 0.4564], ["Ga", 0.6667, 0.6667, 0.4564], ["Ga", 0.8333, 1.0, 0.4564], ["Ga", 0.6667, 0.1667, 0.4564], ["Ga", 0.8333, 0.5, 0.4564], ["Ga", 0.0, 0.8333, 0.4564], ["Ga", 1.0, 0.3333, 0.4564], ["N", 0.0, 0.5, 0.442], ["N", 0.1667, 0.8333, 0.442], ["N", 0.0, 0.0, 0.442], ["N", 0.1667, 0.3333, 0.442], ["N", 0.3333, 0.6667, 0.442], ["N", 0.3333, 0.1667, 0.442], ["N", 0.5, 0.5, 0.442], ["N", 0.6667, 0.8333, 0.442], ["N", 0.5, 0.0, 0.442], ["N", 0.6667, 0.3333, 0.442], ["N", 0.8333, 0.6667, 0.442], ["N", 0.8333, 0.1667, 0.442], ["Ga", 0.0, 0.5, 0.3979], ["Ga", 0.1667, 0.8333, 0.3979], ["Ga", 0.0, 0.0, 0.3979], ["Ga", 0.1667, 0.3333, 0.3979], ["Ga", 0.3333, 0.6667, 0.3979], ["Ga", 0.3333, 0.1667, 0.3979], ["Ga", 0.5, 0.5, 0.3979], ["Ga", 0.6667, 0.8333, 0.3979], ["Ga", 0.5, 0.0, 0.3979], ["Ga", 0.6667, 0.3333, 0.3979], ["Ga", 0.8333, 0.6667, 0.3979], ["Ga", 0.8333, 0.1667, 0.3979], ["N", 0.1667, 0.6667, 0.3835], ["N", 0.3333, 1.0, 0.3835], ["N", 0.1667, 0.1667, 0.3835], ["N", 0.3333, 0.5, 0.3835], ["N", 0.5, 0.8333, 0.3835], ["N", 0.5, 0.3333, 0.3835], ["N", 0.6667, 0.6667, 0.3835], ["N", 0.8333, 1.0, 0.3835], ["N", 0.6667, 0.1667, 0.3835], ["N", 0.8333, 0.5, 0.3835], ["N", 0.0, 0.8333, 0.3835], ["N", 1.0, 0.3333, 0.3835], ["H", 0.3333, 1.0, 0.3605], ["H", 0.1667, 0.1667, 0.3605], ["H", 0.3333, 0.5, 0.3605], ["H", 0.5, 0.8333, 0.3605], ["H", 0.6667, 0.6667, 0.3605], ["H", 0.6667, 0.1667, 0.3605], ["H", 0.8333, 0.5, 0.3605], ["H", 0.0, 0.8333, 0.3605], ["H", 1.0, 0.3333, 0.3605], ["Ga", 0.0028, 0.5005, 0.0002], ["Ga", 0.1714, 0.838, 0.0001], ["Ga", 0.0005, 0.0017, 0.0002], ["Ga", 0.1664, 0.3332, 0.0024], ["Ga", 0.3363, 0.6674, 0.0003], ["Ga", 0.3348, 0.1697, 0.9983], ["Ga", 0.5021, 0.4999, 0.9998], ["Ga", 0.6695, 0.8373, 0.0011], ["Ga", 0.4993, 0.9993, 0.9971], ["Ga", 0.6691, 0.3343, 0.0005], ["Ga", 0.835, 0.6683, 0.0011], ["Ga", 0.8351, 0.1656, 0.0007], ["N", 0.1688, 0.6687, 0.0139], ["N", 0.3377, 0.0052, 0.0137], ["N", 0.1685, 0.1664, 0.0146], ["N", 0.3358, 0.5006, 0.0145], ["N", 0.5009, 0.8356, 0.0141], ["N", 0.5013, 0.333, 0.0141], ["N", 0.6674, 0.6683, 0.0147], ["N", 0.836, 0.0017, 0.0153], ["N", 0.666, 0.1647, 0.0134], ["N", 0.8362, 0.5014, 0.0144], ["N", 0.0025, 0.8359, 0.0146], ["N", 0.9992, 0.3331, 0.0154], ["Ga", 0.167, 0.6671, 0.0582], ["Ga", 0.3346, 0.0013, 0.0578], ["Ga", 0.1673, 0.1661, 0.0585], ["Ga", 0.3343, 0.5005, 0.0585], ["Ga", 0.5001, 0.8342, 0.0581], ["Ga", 0.4998, 0.3329, 0.0582], ["Ga", 0.6666, 0.6668, 0.0585], ["Ga", 0.834, 0.0003, 0.0589], ["Ga", 0.6659, 0.1657, 0.0579], ["Ga", 0.8338, 0.5002, 0.0585], ["Ga", 0.0006, 0.834, 0.0585], ["Ga", 0.9995, 0.3332, 0.0589], ["N", 0.0, 0.5, 0.0729], ["N", 0.1667, 0.8333, 0.0729], ["N", 0.0, 0.0, 0.0729], ["N", 0.1667, 0.3333, 0.0729], ["N", 0.3333, 0.6667, 0.0729], ["N", 0.3333, 0.1667, 0.0729], ["N", 0.5, 0.5, 0.0729], ["N", 0.6667, 0.8333, 0.0729], ["N", 0.5, 0.0, 0.0729], ["N", 0.6667, 0.3333, 0.0729], ["N", 0.8333, 0.6667, 0.0729], ["N", 0.8333, 0.1667, 0.0729], ["Ga", 0.0, 0.5, 0.117], ["Ga", 0.1667, 0.8333, 0.117], ["Ga", 0.0, 0.0, 0.117], ["Ga", 0.1667, 0.3333, 0.117], ["Ga", 0.3333, 0.6667, 0.117], ["Ga", 0.3333, 0.1667, 0.117], ["Ga", 0.5, 0.5, 0.117], ["Ga", 0.6667, 0.8333, 0.117], ["Ga", 0.5, 0.0, 0.117], ["Ga", 0.6667, 0.3333, 0.117], ["Ga", 0.8333, 0.6667, 0.117], ["Ga", 0.8333, 0.1667, 0.117], ["N", 0.1667, 0.6667, 0.1314], ["N", 0.3333, 1.0, 0.1314], ["N", 0.1667, 0.1667, 0.1314], ["N", 0.3333, 0.5, 0.1314], ["N", 0.5, 0.8333, 0.1314], ["N", 0.5, 0.3333, 0.1314], ["N", 0.6667, 0.6667, 0.1314], ["N", 0.8333, 1.0, 0.1314], ["N", 0.6667, 0.1667, 0.1314], ["N", 0.8333, 0.5, 0.1314], ["N", 0.0, 0.8333, 0.1314], ["N", 1.0, 0.3333, 0.1314], ["Ga", 0.1667, 0.6667, 0.1755], ["Ga", 0.3333, 1.0, 0.1755], ["Ga", 0.1667, 0.1667, 0.1755], ["Ga", 0.3333, 0.5, 0.1755], ["Ga", 0.5, 0.8333, 0.1755], ["Ga", 0.5, 0.3333, 0.1755], ["Ga", 0.6667, 0.6667, 0.1755], ["Ga", 0.8333, 1.0, 0.1755], ["Ga", 0.6667, 0.1667, 0.1755], ["Ga", 0.8333, 0.5, 0.1755], ["Ga", 0.0, 0.8333, 0.1755], ["Ga", 1.0, 0.3333, 0.1755], ["N", 0.0, 0.5, 0.1899], ["N", 0.1667, 0.8333, 0.1899], ["N", 0.0, 0.0, 0.1899], ["N", 0.1667, 0.3333, 0.1899], ["N", 0.3333, 0.6667, 0.1899], ["N", 0.3333, 0.1667, 0.1899], ["N", 0.5, 0.5, 0.1899], ["N", 0.6667, 0.8333, 0.1899], ["N", 0.5, 0.0, 0.1899], ["N", 0.6667, 0.3333, 0.1899], ["N", 0.8333, 0.6667, 0.1899], ["N", 0.8333, 0.1667, 0.1899], ["Ga", 0.0, 0.5, 0.234], ["Ga", 0.1667, 0.8333, 0.234], ["Ga", 0.0, 0.0, 0.234], ["Ga", 0.1667, 0.3333, 0.234], ["Ga", 0.3333, 0.6667, 0.234], ["Ga", 0.3333, 0.1667, 0.234], ["Ga", 0.5, 0.5, 0.234], ["Ga", 0.6667, 0.8333, 0.234], ["Ga", 0.5, 0.0, 0.234], ["Ga", 0.6667, 0.3333, 0.234], ["Ga", 0.8333, 0.6667, 0.234], ["Ga", 0.8333, 0.1667, 0.234], ["N", 0.1667, 0.6667, 0.2484], ["N", 0.3333, 1.0, 0.2484], ["N", 0.1667, 0.1667, 0.2484], ["N", 0.3333, 0.5, 0.2484], ["N", 0.5, 0.8333, 0.2484], ["N", 0.5, 0.3333, 0.2484], ["N", 0.6667, 0.6667, 0.2484], ["N", 0.8333, 1.0, 0.2484], ["N", 0.6667, 0.1667, 0.2484], ["N", 0.8333, 0.5, 0.2484], ["N", 0.0, 0.8333, 0.2484], ["N", 1.0, 0.3333, 0.2484], ["H", 0.3333, 1.0, 0.2714], ["H", 0.1667, 0.1667, 0.2714], ["H", 0.3333, 0.5, 0.2714], ["H", 0.5, 0.8333, 0.2714], ["H", 0.6667, 0.6667, 0.2714], ["H", 0.6667, 0.1667, 0.2714], ["H", 0.8333, 0.5, 0.2714], ["H", 0.0, 0.8333, 0.2714], ["H", 1.0, 0.3333, 0.2714], ["O", 0.8678, 0.1878, 0.6742], ["Zr", 0.056, 0.1423, 0.7699], ["O", 0.2335, 0.293, 0.7925], ["O", 0.0258, 0.5015, 0.6741], ["O", 0.4783, 0.1533, 0.8389], ["O", 0.8578, 0.8539, 0.908], ["O", 0.8414, 0.5991, 0.7303], ["Zr", 0.0093, 0.8213, 0.9348], ["O", 0.7043, 0.052, 0.7281], ["Zr", 0.1562, 0.1292, 0.6978], ["O", 0.1025, 0.5396, 0.7859], ["O", 0.8414, 0.6858, 0.9596], ["Mg", 0.6752, 0.6855, 0.9415], ["O", 0.6078, 0.839, 0.9045], ["O", 0.4764, 0.979, 0.9553], ["O", 0.9891, 0.1227, 0.9029], ["O", 0.4869, 0.219, 0.9036], ["Zr", 0.7975, 0.0001, 0.9264], ["O", 0.5881, 0.6829, 0.8394], ["Zr", 0.9551, 0.3953, 0.8164], ["Zr", 0.6381, 0.2537, 0.8693], ["O", 0.6946, 0.4441, 0.8483], ["O", 0.2316, 0.4563, 0.7327], ["Mg", 0.3514, 0.0432, 0.9293], ["O", 0.6093, 0.902, 0.8132], ["Zr", 0.1969, 0.9194, 0.7607], ["Zr", 0.1599, 0.1801, 0.932], ["O", 0.1682, 0.3004, 0.6752], ["Zr", 0.3068, 0.1803, 0.8165], ["O", 0.8116, 0.3983, 0.7868], ["O", 0.3577, 0.056, 0.7887], ["Mg", 0.8572, 0.5789, 0.8752], ["O", 0.4108, 0.3856, 0.8411], ["O", 0.1545, 0.0095, 0.9098], ["O", 0.3638, 0.6815, 0.673], ["O", 0.0087, 0.5855, 0.8442], ["O", 0.3203, 0.1471, 0.6749], ["O", 0.3349, 0.658, 0.9584], ["O", 0.7393, 0.8073, 0.7215], ["O", 0.1393, 0.8832, 0.8501], ["Zr", 0.2354, 0.3713, 0.8607], ["Zr", 0.8092, 0.0068, 0.6999], ["Mg", 0.5226, 0.9546, 0.7481], ["O", 0.7454, 0.1426, 0.9027], ["O", 0.6858, 0.3415, 0.9586], ["O", 0.9992, 0.011, 0.9578], ["Zr", 0.2606, 0.6265, 0.7571], ["O", 0.1286, 0.0269, 0.7928], ["Mg", 0.9996, 0.7395, 0.8219], ["O", 0.2553, 0.369, 0.9064], ["O", 0.6495, 0.5733, 0.904], ["O", 0.9522, 0.2328, 0.7867], ["O", 0.2913, 0.5665, 0.8483], ["O", 0.8258, 0.6239, 0.6731], ["Zr", 0.4894, 0.0091, 0.8115], ["Zr", 0.6608, 0.4789, 0.7013], ["O", 0.0564, 0.935, 0.7335], ["O", 0.3462, 0.9038, 0.9006], ["Zr", 0.4224, 0.7033, 0.8201], ["Zr", 0.7692, 0.8644, 0.8169], ["O", 0.1544, 0.8058, 0.6727], ["Mg", 0.691, 0.7392, 0.88], ["O", 0.5294, 0.5043, 0.9589], ["O", 0.678, 0.849, 0.9596], ["O", 0.0229, 0.7141, 0.8998], ["O", 0.2498, 0.2103, 0.7389], ["O", 0.3316, 0.1851, 0.9558], ["O", 0.4736, 0.9921, 0.6734], ["Mg", 0.8085, 0.2105, 0.7578], ["O", 0.6356, 0.3221, 0.6732], ["Zr", 0.2012, 0.7525, 0.8716], ["O", 0.438, 0.7669, 0.7268], ["Zr", 0.3199, 0.8245, 0.6954], ["O", 0.0493, 0.3198, 0.8451], ["O", 0.3647, 0.98, 0.7282], ["O", 0.0083, 0.4764, 0.9588], ["Zr", 0.0323, 0.3564, 0.7007], ["O", 0.0187, 0.7485, 0.7779], ["O", 0.8698, 0.9455, 0.7776], ["Mg", 0.8939, 0.1824, 0.8695], ["O", 0.1778, 0.153, 0.8525], ["O", 0.1603, 0.3278, 0.9608], ["O", 0.3982, 0.58, 0.7829], ["O", 0.0066, 0.385, 0.9054], ["O", 0.5009, 0.3648, 0.7884], ["Zr", 0.8546, 0.7728, 0.7524], ["O", 0.8707, 0.9993, 0.8502], ["Zr", 0.5786, 0.3944, 0.9279], ["Zr", 0.1736, 0.4866, 0.9317], ["O", 0.3647, 0.836, 0.8405], ["O", 0.5328, 0.5311, 0.6731], ["O", 0.9821, 0.996, 0.6741], ["O", 0.8591, 0.7602, 0.8486], ["O", 0.994, 0.1548, 0.724], ["Zr", 0.3763, 0.4053, 0.756], ["O", 0.2673, 0.6496, 0.903], ["O", 0.3724, 0.822, 0.7815], ["O", 0.1528, 0.7001, 0.7298], ["O", 0.9252, 0.3793, 0.7321], ["O", 0.1748, 0.86, 0.959], ["Zr", 0.5336, 0.6882, 0.6993], ["O", 0.5382, 0.5439, 0.7296], ["O", 0.6167, 0.1176, 0.7773], ["O", 0.7791, 0.2404, 0.8437], ["O", 0.7359, 0.6768, 0.7913], ["O", 0.5665, 0.3094, 0.729], ["Mg", 0.9501, 0.5423, 0.7584], ["Zr", 0.8405, 0.3198, 0.9321], ["Zr", 0.024, 0.9622, 0.8706], ["O", 0.758, 0.406, 0.9025], ["Mg", 0.6166, 0.2951, 0.77], ["O", 0.8321, 0.1572, 0.9585], ["Zr", 0.6008, 0.5116, 0.8215], ["Mg", 0.4874, 0.1562, 0.6976], ["O", 0.6608, 0.8533, 0.6711], ["Zr", 0.4352, 0.8182, 0.9262], ["Mg", 0.9931, 0.6505, 0.6949]]}, "structure_after_r2scan": {"lattice_angstrom": [[9.567, 5.524, 0.0], [-9.567, 5.524, 0.0], [0.0, 0.0, 44.403]], "sites_fractional": [["Ga", 0.0026, 0.5, 0.6321], ["Ga", 0.1634, 0.8314, 0.6309], ["Ga", 0.9944, 0.996, 0.6321], ["Ga", 0.1675, 0.3283, 0.6331], ["Ga", 0.3344, 0.6658, 0.6313], ["Ga", 0.3323, 0.1642, 0.6326], ["Ga", 0.5024, 0.5017, 0.6318], ["Ga", 0.6649, 0.835, 0.6297], ["Ga", 0.498, 0.9986, 0.6319], ["Ga", 0.6649, 0.3327, 0.6323], ["Ga", 0.8302, 0.6606, 0.6328], ["Ga", 0.8365, 0.1711, 0.6323], ["N", 0.1679, 0.6661, 0.6171], ["N", 0.3312, 0.9988, 0.6173], ["N", 0.1645, 0.1619, 0.6179], ["N", 0.3324, 0.4971, 0.6184], ["N", 0.498, 0.8336, 0.6164], ["N", 0.4969, 0.3326, 0.6176], ["N", 0.6683, 0.6685, 0.6172], ["N", 0.8327, 0.0025, 0.6173], ["N", 0.6666, 0.1658, 0.6184], ["N", 0.834, 0.496, 0.6174], ["N", 0.9956, 0.8302, 0.618], ["N", 0.0043, 0.3343, 0.6178], ["Ga", 0.1668, 0.6664, 0.5734], ["Ga", 0.3331, 0.0001, 0.5735], ["Ga", 0.1666, 0.1662, 0.5739], ["Ga", 0.333, 0.4993, 0.5739], ["Ga", 0.4995, 0.8337, 0.573], ["Ga", 0.4994, 0.3331, 0.5737], ["Ga", 0.6674, 0.6668, 0.5734], ["Ga", 0.8337, 0.0009, 0.5734], ["Ga", 0.6668, 0.1666, 0.574], ["Ga", 0.8335, 0.4994, 0.5737], ["Ga", 0.999, 0.8328, 0.5738], ["Ga", 0.0009, 0.3337, 0.5738], ["N", 0.0, 0.5, 0.559], ["N", 0.1667, 0.8333, 0.559], ["N", 0.0, 0.0, 0.559], ["N", 0.1667, 0.3333, 0.559], ["N", 0.3333, 0.6667, 0.559], ["N", 0.3333, 0.1667, 0.559], ["N", 0.5, 0.5, 0.559], ["N", 0.6667, 0.8333, 0.559], ["N", 0.5, 0.0, 0.559], ["N", 0.6667, 0.3333, 0.559], ["N", 0.8333, 0.6667, 0.559], ["N", 0.8333, 0.1667, 0.559], ["Ga", 0.0, 0.5, 0.5149], ["Ga", 0.1667, 0.8333, 0.5149], ["Ga", 0.0, 0.0, 0.5149], ["Ga", 0.1667, 0.3333, 0.5149], ["Ga", 0.3333, 0.6667, 0.5149], ["Ga", 0.3333, 0.1667, 0.5149], ["Ga", 0.5, 0.5, 0.5149], ["Ga", 0.6667, 0.8333, 0.5149], ["Ga", 0.5, 0.0, 0.5149], ["Ga", 0.6667, 0.3333, 0.5149], ["Ga", 0.8333, 0.6667, 0.5149], ["Ga", 0.8333, 0.1667, 0.5149], ["N", 0.1667, 0.6667, 0.5005], ["N", 0.3333, 1.0, 0.5005], ["N", 0.1667, 0.1667, 0.5005], ["N", 0.3333, 0.5, 0.5005], ["N", 0.5, 0.8333, 0.5005], ["N", 0.5, 0.3333, 0.5005], ["N", 0.6667, 0.6667, 0.5005], ["N", 0.8333, 1.0, 0.5005], ["N", 0.6667, 0.1667, 0.5005], ["N", 0.8333, 0.5, 0.5005], ["N", 0.0, 0.8333, 0.5005], ["N", 1.0, 0.3333, 0.5005], ["Ga", 0.1667, 0.6667, 0.4564], ["Ga", 0.3333, 1.0, 0.4564], ["Ga", 0.1667, 0.1667, 0.4564], ["Ga", 0.3333, 0.5, 0.4564], ["Ga", 0.5, 0.8333, 0.4564], ["Ga", 0.5, 0.3333, 0.4564], ["Ga", 0.6667, 0.6667, 0.4564], ["Ga", 0.8333, 1.0, 0.4564], ["Ga", 0.6667, 0.1667, 0.4564], ["Ga", 0.8333, 0.5, 0.4564], ["Ga", 0.0, 0.8333, 0.4564], ["Ga", 1.0, 0.3333, 0.4564], ["N", 0.0, 0.5, 0.442], ["N", 0.1667, 0.8333, 0.442], ["N", 0.0, 0.0, 0.442], ["N", 0.1667, 0.3333, 0.442], ["N", 0.3333, 0.6667, 0.442], ["N", 0.3333, 0.1667, 0.442], ["N", 0.5, 0.5, 0.442], ["N", 0.6667, 0.8333, 0.442], ["N", 0.5, 0.0, 0.442], ["N", 0.6667, 0.3333, 0.442], ["N", 0.8333, 0.6667, 0.442], ["N", 0.8333, 0.1667, 0.442], ["Ga", 0.0, 0.5, 0.3979], ["Ga", 0.1667, 0.8333, 0.3979], ["Ga", 0.0, 0.0, 0.3979], ["Ga", 0.1667, 0.3333, 0.3979], ["Ga", 0.3333, 0.6667, 0.3979], ["Ga", 0.3333, 0.1667, 0.3979], ["Ga", 0.5, 0.5, 0.3979], ["Ga", 0.6667, 0.8333, 0.3979], ["Ga", 0.5, 0.0, 0.3979], ["Ga", 0.6667, 0.3333, 0.3979], ["Ga", 0.8333, 0.6667, 0.3979], ["Ga", 0.8333, 0.1667, 0.3979], ["N", 0.1667, 0.6667, 0.3835], ["N", 0.3333, 1.0, 0.3835], ["N", 0.1667, 0.1667, 0.3835], ["N", 0.3333, 0.5, 0.3835], ["N", 0.5, 0.8333, 0.3835], ["N", 0.5, 0.3333, 0.3835], ["N", 0.6667, 0.6667, 0.3835], ["N", 0.8333, 1.0, 0.3835], ["N", 0.6667, 0.1667, 0.3835], ["N", 0.8333, 0.5, 0.3835], ["N", 0.0, 0.8333, 0.3835], ["N", 1.0, 0.3333, 0.3835], ["H", 0.3333, 1.0, 0.3605], ["H", 0.1667, 0.1667, 0.3605], ["H", 0.3333, 0.5, 0.3605], ["H", 0.5, 0.8333, 0.3605], ["H", 0.6667, 0.6667, 0.3605], ["H", 0.6667, 0.1667, 0.3605], ["H", 0.8333, 0.5, 0.3605], ["H", 0.0, 0.8333, 0.3605], ["H", 1.0, 0.3333, 0.3605], ["Ga", 0.0015, 0.5001, 0.0002], ["Ga", 0.1703, 0.838, 0.9999], ["Ga", 0.9997, 0.0019, 0.0], ["Ga", 0.1657, 0.3333, 0.0022], ["Ga", 0.3354, 0.6675, 0.0001], ["Ga", 0.334, 0.17, 0.998], ["Ga", 0.5014, 0.5001, 0.9999], ["Ga", 0.6689, 0.8375, 0.0012], ["Ga", 0.4982, 0.9991, 0.997], ["Ga", 0.6681, 0.3341, 0.0004], ["Ga", 0.8343, 0.6685, 0.001], ["Ga", 0.8345, 0.166, 0.0007], ["N", 0.168, 0.6687, 0.0138], ["N", 0.3368, 0.0053, 0.0135], ["N", 0.168, 0.1667, 0.0144], ["N", 0.3351, 0.5007, 0.0145], ["N", 0.5001, 0.8356, 0.014], ["N", 0.5007, 0.333, 0.0141], ["N", 0.667, 0.6685, 0.0148], ["N", 0.8357, 0.0021, 0.0153], ["N", 0.6653, 0.1647, 0.0134], ["N", 0.8353, 0.5014, 0.0143], ["N", 0.0019, 0.8362, 0.0145], ["N", 0.9989, 0.3332, 0.0154], ["Ga", 0.1668, 0.6671, 0.0581], ["Ga", 0.3345, 0.0014, 0.0576], ["Ga", 0.1672, 0.1661, 0.0583], ["Ga", 0.3341, 0.5005, 0.0585], ["Ga", 0.4999, 0.8342, 0.0581], ["Ga", 0.4996, 0.3328, 0.0581], ["Ga", 0.6666, 0.6668, 0.0585], ["Ga", 0.834, 0.0004, 0.0588], ["Ga", 0.6657, 0.1656, 0.0578], ["Ga", 0.8337, 0.5002, 0.0584], ["Ga", 0.0005, 0.834, 0.0583], ["Ga", 0.9995, 0.3332, 0.0589], ["N", 0.0, 0.5, 0.0729], ["N", 0.1667, 0.8333, 0.0729], ["N", 0.0, 0.0, 0.0729], ["N", 0.1667, 0.3333, 0.0729], ["N", 0.3333, 0.6667, 0.0729], ["N", 0.3333, 0.1667, 0.0729], ["N", 0.5, 0.5, 0.0729], ["N", 0.6667, 0.8333, 0.0729], ["N", 0.5, 0.0, 0.0729], ["N", 0.6667, 0.3333, 0.0729], ["N", 0.8333, 0.6667, 0.0729], ["N", 0.8333, 0.1667, 0.0729], ["Ga", 0.0, 0.5, 0.117], ["Ga", 0.1667, 0.8333, 0.117], ["Ga", 0.0, 0.0, 0.117], ["Ga", 0.1667, 0.3333, 0.117], ["Ga", 0.3333, 0.6667, 0.117], ["Ga", 0.3333, 0.1667, 0.117], ["Ga", 0.5, 0.5, 0.117], ["Ga", 0.6667, 0.8333, 0.117], ["Ga", 0.5, 0.0, 0.117], ["Ga", 0.6667, 0.3333, 0.117], ["Ga", 0.8333, 0.6667, 0.117], ["Ga", 0.8333, 0.1667, 0.117], ["N", 0.1667, 0.6667, 0.1314], ["N", 0.3333, 1.0, 0.1314], ["N", 0.1667, 0.1667, 0.1314], ["N", 0.3333, 0.5, 0.1314], ["N", 0.5, 0.8333, 0.1314], ["N", 0.5, 0.3333, 0.1314], ["N", 0.6667, 0.6667, 0.1314], ["N", 0.8333, 1.0, 0.1314], ["N", 0.6667, 0.1667, 0.1314], ["N", 0.8333, 0.5, 0.1314], ["N", 0.0, 0.8333, 0.1314], ["N", 1.0, 0.3333, 0.1314], ["Ga", 0.1667, 0.6667, 0.1755], ["Ga", 0.3333, 1.0, 0.1755], ["Ga", 0.1667, 0.1667, 0.1755], ["Ga", 0.3333, 0.5, 0.1755], ["Ga", 0.5, 0.8333, 0.1755], ["Ga", 0.5, 0.3333, 0.1755], ["Ga", 0.6667, 0.6667, 0.1755], ["Ga", 0.8333, 1.0, 0.1755], ["Ga", 0.6667, 0.1667, 0.1755], ["Ga", 0.8333, 0.5, 0.1755], ["Ga", 0.0, 0.8333, 0.1755], ["Ga", 1.0, 0.3333, 0.1755], ["N", 0.0, 0.5, 0.1899], ["N", 0.1667, 0.8333, 0.1899], ["N", 0.0, 0.0, 0.1899], ["N", 0.1667, 0.3333, 0.1899], ["N", 0.3333, 0.6667, 0.1899], ["N", 0.3333, 0.1667, 0.1899], ["N", 0.5, 0.5, 0.1899], ["N", 0.6667, 0.8333, 0.1899], ["N", 0.5, 0.0, 0.1899], ["N", 0.6667, 0.3333, 0.1899], ["N", 0.8333, 0.6667, 0.1899], ["N", 0.8333, 0.1667, 0.1899], ["Ga", 0.0, 0.5, 0.234], ["Ga", 0.1667, 0.8333, 0.234], ["Ga", 0.0, 0.0, 0.234], ["Ga", 0.1667, 0.3333, 0.234], ["Ga", 0.3333, 0.6667, 0.234], ["Ga", 0.3333, 0.1667, 0.234], ["Ga", 0.5, 0.5, 0.234], ["Ga", 0.6667, 0.8333, 0.234], ["Ga", 0.5, 0.0, 0.234], ["Ga", 0.6667, 0.3333, 0.234], ["Ga", 0.8333, 0.6667, 0.234], ["Ga", 0.8333, 0.1667, 0.234], ["N", 0.1667, 0.6667, 0.2484], ["N", 0.3333, 1.0, 0.2484], ["N", 0.1667, 0.1667, 0.2484], ["N", 0.3333, 0.5, 0.2484], ["N", 0.5, 0.8333, 0.2484], ["N", 0.5, 0.3333, 0.2484], ["N", 0.6667, 0.6667, 0.2484], ["N", 0.8333, 1.0, 0.2484], ["N", 0.6667, 0.1667, 0.2484], ["N", 0.8333, 0.5, 0.2484], ["N", 0.0, 0.8333, 0.2484], ["N", 1.0, 0.3333, 0.2484], ["H", 0.3333, 1.0, 0.2714], ["H", 0.1667, 0.1667, 0.2714], ["H", 0.3333, 0.5, 0.2714], ["H", 0.5, 0.8333, 0.2714], ["H", 0.6667, 0.6667, 0.2714], ["H", 0.6667, 0.1667, 0.2714], ["H", 0.8333, 0.5, 0.2714], ["H", 0.0, 0.8333, 0.2714], ["H", 1.0, 0.3333, 0.2714], ["O", 0.8621, 0.1872, 0.6741], ["Zr", 0.0459, 0.1449, 0.7699], ["O", 0.2211, 0.2966, 0.7925], ["O", 0.0223, 0.5024, 0.6739], ["O", 0.4671, 0.1569, 0.8384], ["O", 0.8531, 0.8523, 0.908], ["O", 0.834, 0.6022, 0.7306], ["Zr", 0.006, 0.8217, 0.9346], ["O", 0.6965, 0.0532, 0.7276], ["Zr", 0.1523, 0.1309, 0.6981], ["O", 0.0892, 0.5405, 0.7858], ["O", 0.8395, 0.6858, 0.9596], ["Mg", 0.6737, 0.6856, 0.9413], ["O", 0.6025, 0.8371, 0.9049], ["O", 0.4733, 0.9782, 0.9553], ["O", 0.9848, 0.1217, 0.9028], ["O", 0.4805, 0.2186, 0.9034], ["Zr", 0.7946, 0.9998, 0.9268], ["O", 0.5773, 0.684, 0.8396], ["Zr", 0.9424, 0.3942, 0.8165], ["Zr", 0.6277, 0.258, 0.8684], ["O", 0.6845, 0.4462, 0.8478], ["O", 0.2203, 0.4608, 0.7326], ["Mg", 0.3455, 0.0416, 0.9289], ["O", 0.5983, 0.9018, 0.8125], ["Zr", 0.1914, 0.9226, 0.7609], ["Zr", 0.1564, 0.1803, 0.9315], ["O", 0.1624, 0.3014, 0.6753], ["Zr", 0.2973, 0.1833, 0.8161], ["O", 0.7982, 0.3966, 0.7869], ["O", 0.3525, 0.0624, 0.7881], ["Mg", 0.847, 0.5796, 0.8758], ["O", 0.3988, 0.3909, 0.8404], ["O", 0.1499, 0.0094, 0.9095], ["O", 0.3597, 0.6841, 0.673], ["O", 0.9961, 0.5822, 0.8442], ["O", 0.3158, 0.1487, 0.6748], ["O", 0.3309, 0.6574, 0.9583], ["O", 0.731, 0.8076, 0.722], ["O", 0.1292, 0.88, 0.85], ["Zr", 0.2228, 0.3719, 0.8605], ["Zr", 0.8035, 0.0074, 0.7], ["Mg", 0.5159, 0.9549, 0.7484], ["O", 0.742, 0.138, 0.9036], ["O", 0.6817, 0.3391, 0.9585], ["O", 0.9981, 0.011, 0.9577], ["Zr", 0.2475, 0.6308, 0.7573], ["O", 0.1226, 0.0319, 0.7922], ["Mg", 0.9883, 0.7365, 0.8222], ["O", 0.249, 0.3683, 0.906], ["O", 0.6459, 0.5716, 0.9039], ["O", 0.9407, 0.2345, 0.786], ["O", 0.2734, 0.5682, 0.848], ["O", 0.8219, 0.624, 0.6731], ["Zr", 0.4801, 0.0114, 0.8116], ["Zr", 0.6558, 0.4792, 0.7015], ["O", 0.0509, 0.9384, 0.7335], ["O", 0.3388, 0.9009, 0.9003], ["Zr", 0.412, 0.7046, 0.8205], ["Zr", 0.7587, 0.8654, 0.817], ["O", 0.1509, 0.8068, 0.6723], ["Mg", 0.6838, 0.7382, 0.8801], ["O", 0.5277, 0.5046, 0.959], ["O", 0.6783, 0.849, 0.9599], ["O", 0.0169, 0.7134, 0.8997], ["O", 0.2434, 0.2173, 0.7387], ["O", 0.3298, 0.1859, 0.9555], ["O", 0.4694, 0.9928, 0.6732], ["Mg", 0.7967, 0.2134, 0.7572], ["O", 0.6316, 0.3244, 0.6727], ["Zr", 0.1928, 0.7475, 0.8714], ["O", 0.4299, 0.7677, 0.7271], ["Zr", 0.3158, 0.8274, 0.6955], ["O", 0.036, 0.3169, 0.8448], ["O", 0.359, 0.9825, 0.728], ["O", 0.0034, 0.475, 0.9588], ["Zr", 0.0265, 0.3577, 0.7011], ["O", 0.0111, 0.7523, 0.778], ["O", 0.8624, 0.9473, 0.778], ["Mg", 0.882, 0.1776, 0.8692], ["O", 0.1689, 0.1541, 0.8523], ["O", 0.1583, 0.3274, 0.9607], ["O", 0.3861, 0.5853, 0.7827], ["O", 0.0025, 0.3846, 0.9055], ["O", 0.4896, 0.3684, 0.788], ["Zr", 0.8488, 0.7754, 0.7528], ["O", 0.8628, 0.9991, 0.8501], ["Zr", 0.5736, 0.3926, 0.9283], ["Zr", 0.169, 0.486, 0.932], ["O", 0.3575, 0.8385, 0.8406], ["O", 0.5288, 0.5339, 0.6731], ["O", 0.9785, 0.9981, 0.6741], ["O", 0.8485, 0.7597, 0.8485], ["O", 0.9877, 0.1568, 0.7238], ["Zr", 0.3629, 0.4113, 0.7566], ["O", 0.2611, 0.6482, 0.9031], ["O", 0.3578, 0.825, 0.7814], ["O", 0.1461, 0.7058, 0.7295], ["O", 0.9167, 0.3819, 0.7316], ["O", 0.1712, 0.859, 0.9588], ["Zr", 0.5273, 0.6886, 0.6999], ["O", 0.5268, 0.5399, 0.7295], ["O", 0.6075, 0.1172, 0.7773], ["O", 0.7639, 0.2341, 0.8437], ["O", 0.7259, 0.6784, 0.7912], ["O", 0.5703, 0.3095, 0.7285], ["Mg", 0.9361, 0.5406, 0.7587], ["Zr", 0.8353, 0.3173, 0.9318], ["Zr", 0.0176, 0.9623, 0.8705], ["O", 0.7515, 0.4032, 0.9022], ["Mg", 0.6014, 0.2922, 0.7706], ["O", 0.8313, 0.158, 0.9588], ["Zr", 0.5905, 0.514, 0.8212], ["Mg", 0.486, 0.1576, 0.6975], ["O", 0.6565, 0.8537, 0.6712], ["Zr", 0.4293, 0.8177, 0.9259], ["Mg", 0.9892, 0.6526, 0.6951]]}, "definitions": "The barrier for holes is the channel's valence edge less the insulator's, and that for electrons is the insulator's conduction edge less the channel's. By our own rule, the glass's valence edge passes over one filled level for every 20 anions, which in oxides usually puts it 0.2 to 0.7 eV under the highest, and with nitrogen can put it further. Its conduction edge passes over up to as many empty levels that are spread over fewer than ten atoms.", "notes_on_the_results": {"known_limit": "Against 12 measured cases on GaN and SiC, ten of this method's conduction edges were within about 0.8 eV, as often high as low. MgO's was about 3 eV too low, and that of an oxide of Al and Ti 1.5 eV too high. So a change in the barrier for electrons between insulators was no better than predicting none. "}, "run_times": ["r²SCAN and HSE06 on the channel's crystal (4 atoms): 11 s on 16 vCPUs (Intel Xeon).", "melt, quench and vibrations of the glass with PET-MAD, 6 runs (108 atoms): 1,157 to 1,258 s each on 4 vCPUs (Intel Xeon).", "r²SCAN relaxation of the glass in the DFT code, 6 runs (108 atoms): 94 to 515 s each on 16 vCPUs (AMD EPYC, Intel Xeon).", "levels of the glass in the DFT code, once with HSE06 and twice with dielectric-dependent PBE0, 6 runs (108 atoms): 250 to 481 s each on 16 vCPUs (AMD EPYC).", "melt and quench of the insulator on the channel with PET-MAD, 10 runs (285 atoms): 736 to 1,942 s each on 16 vCPUs (AMD EPYC, Intel Xeon).", "r²SCAN relaxation of the stack in the DFT code, 10 runs (375 atoms): 275 to 1,106 s each on 16 vCPUs (AMD EPYC, Intel Xeon)."]}